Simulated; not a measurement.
{"fragment": "CH4", "formula": "CH4", "face": "γ-TiAl(110)", "about": "Part of a network of reactions for the thermal atomic layer deposition of TiAl on itself. The slab was cut from the crystal at rev-vdW-DF2's lattice (a = 2.808, c = 4.064 Å), and is 8.4 Å thick, with its lowest 57% of atoms held and Al outermost. Its indices are those of the usual four-atom cell, whose a is √2 times that one. In rev-vdW-DF2 it had the lowest surface energy, by only 1 to 3%, of 8 endings of 5 low-index faces that aren't polar, each in its smallest cell, at chemical potentials midway between those of the film's equilibria with its two neighbouring solids. In rev-vdW-DF2's tests of this slab with Cl, CO and an adatom, a finer k-mesh than the energies' moved an energy of adsorption by up to 0.02 eV (1.3%), a wider cell (where the site was the same) by 0.02 eV (1.4%), and more held layers by 0.09 eV (6.0%), where the percentages are of those energies' mean size. The film is taken to be this form of the crystal, though it may grow in another, or be amorphous. The clean slab has no moment in rev-vdW-DF2, but r²SCAN+rVV10 has a magnetic state that is 5 meV an atom lower, which isn't used.", "method": "Plane-wave PAW DFT. rev-vdW-DF2 made the structures and vibrations, from starts that learned potentials proposed, and r²SCAN+rVV10, optB88-vdW and RPBE are single points on those structures. optB88-vdW is close kin to rev-vdW-DF2, so their agreement shows little, and RPBE has no dispersion, so it binds large fragments too weakly. A star marks what is adsorbed. Each fragment is alone in its cell on a clean face, where a film that grows is crowded and rough. Energies are electronic, with no zero-point energy unless they say so. The slab is Al48Ti36, with its lowest 48 atoms held, in a cell of 1.37 nm² by 25 Å, with a dipole correction. Its k-mesh is 2×2 shifted for structures and 3×3 for energies, which are extrapolated from a Gaussian smearing of 0.2 eV. Each energy had a search for lower electronic states. rev-vdW-DF2's also tested for a magnet, and the other methods have spin only where it found one. Free molecules and solids were relaxed in rev-vdW-DF2 too, in cells and meshes of their own, and each method has one cutoff for them and the slab. Atoms count as bonded within 1.22 times the sum of their covalent radii plus 0.1 Å, and hollows of different stacking aren't told apart. Wavenumbers are with the slab held still, so by the reduced mass the stretch of a bond to one of its atoms is too low, by up to about half where that atom is much the lighter.", "search": "The learned potential PET-MAD relaxed 32 starts, which were made by docking it at random sites. It then tried 16 changes to the lowest. Another learned potential relaxed 96 more starts. DFT relaxed 5 of the proposed structures.", "known_errors": ["Against 9 binding energies of H, O and small molecules on Ru, Rh and Ir, derived from measurements, the mean absolute error was 0.33 eV (29% of the mean size) in rev-vdW-DF2, 0.49 (43%) in r²SCAN+rVV10, 0.33 (29%) in optB88-vdW and 0.29 (25%) in RPBE. In rev-vdW-DF2, all of them were too strong. RPBE's error is mostly that of NH₃ and two alkanes, which it binds too weakly or not at all. In rev-vdW-DF2, 7 differences between them of over 0.2 eV (0.61 on average) were 25% off, and 100% had the right sign. So rev-vdW-DF2 missed our pass mark (0.2 eV and 25%, with differences under 50% off and 85% right in sign). Trends between faces are barely tested. No measured case had a halogen, a precursor or a large ligand, or was on Mo or a compound.", "A random 75 early fragments were searched again, about three times as hard and from another seed. In rev-vdW-DF2 that found a state over 0.1 eV lower (3% of a mean formation energy) in 6 of them, by at most 0.8 eV. The larger ones among them had had about 50 to 65 starts on PET-MAD, where later ones have 112."], "adsorption_energy_eV": {"reaction": "CH4(g) → CH4*", "rev-vdW-DF2": -0.11, "r²SCAN+rVV10": -0.11, "optB88-vdW": -0.14, "RPBE": 0.04, "range": "0.18 eV, of values near zero (0.03 eV without RPBE)", "signs": "differ, but only by RPBE's"}, "desorption": {"about": "Whole, by detailed balance with an ideal gas, assuming that every collision sticks with no barrier, on 15 sites a nm². It may react sooner. The adsorbate's atoms vibrate harmonically on a rigid slab, with imaginary modes and those under 50 cm⁻¹ raised to that, which understates the entropy of what is loosely bound.", "°C": [200, 300, 400], "rev-vdW-DF2_zero_point_change_on_adsorbing_eV": 0.02, "free_energy_of_adsorption_at_10_Pa_eV": {"rev-vdW-DF2": [0.68, 0.83, 0.98], "r²SCAN+rVV10": [0.68, 0.83, 0.98], "optB88-vdW": [0.65, 0.8, 0.95]}, "log10_rate_constant_per_s": {"rev-vdW-DF2": [11.6, 11.6, 11.5], "r²SCAN+rVV10": [11.5, 11.6, 11.5], "optB88-vdW": [11.2, 11.3, 11.3], "range": [0.4, 0.3, 0.2]}, "unbound_at_this_structure_or_too_weakly_bound_for_a_rate_in": ["RPBE"]}, "in_rev-vdW-DF2": {"bonded": "no bond to the slab", "bonds_to_the_slab_Å": "none, and the nearest contact is 3.55 Å", "own_bonds_Å": {"C1–H2": 1.1, "C1–H3": 1.1, "C1–H4": 1.1, "C1–H5": 1.1}, "bader_charge_e": -0.03, "bader_charges_e": {"C1": -0.01, "H2": -0.01, "H3": 0.0, "H4": -0.01, "H5": -0.01}, "work_function_eV": {"clean": 4.29, "with_it": 4.27}, "largest_move_of_a_slab_atom_Å": 0.0, "wavenumbers_cm-1": "24i 38 57 71 77 83 1285 1288 1290 1504 1505 2940 3045 3048 3054", "structure_Å": "C1 0.00 0.00 3.55; H2 1.10 0.00 3.52; H3 -0.33 0.00 4.60; H4 -0.38 0.89 3.04; H5 -0.38 -0.90 3.04"}, "run_times": ["a search for a fragment's poses with the learned potential PET-MAD (89 atoms): 77 s on 16 vCPUs (AMD EPYC).", "relaxations with a learned potential, and not DFT (89 atoms): 8 s on one shared H100.", "rev-vdW-DF2 relaxation of a slab, 6 runs (84 to 89 atoms): 24 to 213 s each on 16 vCPUs (AMD EPYC).", "rev-vdW-DF2 single point on a slab, with a search for lower electronic states, 3 runs (84 to 89 atoms): 22 to 260 s each on 16 vCPUs (AMD EPYC).", "r²SCAN+rVV10 single point on a slab, with a search for lower electronic states, 2 runs (84 to 89 atoms): 85 to 122 s each on 16 vCPUs (AMD EPYC).", "optB88-vdW single point on a slab, with a search for lower electronic states, 2 runs (84 to 89 atoms): 35 to 50 s each on 16 vCPUs (AMD EPYC).", "RPBE single point on a slab, with a search for lower electronic states, 2 runs (84 to 89 atoms): 26 to 34 s each on 16 vCPUs (AMD EPYC).", "rev-vdW-DF2 force constants of an adsorbate by finite differences in the DFT code (89 atoms): 626 s on 16 vCPUs (Intel Xeon)."]}